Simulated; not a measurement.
{"formula": "Ti2RhSn", "space_group": "P4/mmm", "property": "Bader charges", "method": {"name": "r²SCAN, with Bader's analysis of the density", "program": "our DFT code", "known_error": "In our tests on over 100 crystals, our DFT code's and VASP's mean charges of an element differed by 0.01 e in the median, and by about 0.3 e at most, in perchlorates, where our DFT code's match a calculation with all the electrons."}, "notes": ["A Bader charge is not an oxidation state: in a salt it's usually smaller, and in an alloy it also counts how the atoms share the space.", "Our own script averages the atoms' charges, and gives any maximum of the density on a bond between two like atoms of a non-metal or metalloid to those atoms.", "Electrons between the atoms, as in an electride, count as an atom's unless the density has a maximum there.", "The values leave out spin–orbit coupling.", "The remaining notes are on the crystal's structure and ground state.", "r²SCAN can give a metal moments that are too large, or that the real one lacks, and can choose the wrong order."], "structure": {"cell": {"a": 4.004, "c": 4.175}, "sites": [["Ti", "2e", 0, 0.5, 0.5], ["Rh", "1a", 0, 0, 0], ["Sn", "1c", 0.5, 0.5, 0]], "relaxed_in": "r²SCAN", "starting_structure": "a calculated one from the Alexandria database"}, "values": {"mean_charges_e": {"Ti": 1.12, "Rh": -1.54, "Sn": -0.69}, "mean_basin_volumes_Å3": {"Ti": 11.5, "Rh": 22.1, "Sn": 21.8}}, "ground_state": {"method": "r²SCAN", "program": "our DFT code", "energy_above_hull_meV_per_atom": 81, "magnetic_order": "antiferromagnetic"}, "run_times": {"this_property": ["Our DFT code, r²SCAN single point with Bader charges (8 atoms, 1,728 k-points, spin-polarised): 25 s on 16 vCPUs (AMD EPYC)."]}}